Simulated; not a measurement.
{"step": "MoO* → Mo* + O*", "face": "β-Mo₂N(001)", "about": "Part of a network of reactions for the thermal atomic layer deposition of Mo2N on itself. The slab was cut from the crystal at rev-vdW-DF2's lattice (a = 4.244, c = 7.987 Å), and is 10.3 Å thick, with its lowest 67% of atoms held and Mo and N outermost. In rev-vdW-DF2 it had the lowest surface energy of 12 endings with the film's own formula, of 8 low-index faces that aren't polar, each in its smallest cell. In rev-vdW-DF2's tests of this slab with Cl, CO and an adatom, a finer k-mesh than the energies' moved an energy of adsorption by up to 0.03 eV (1.3%), a wider cell (where the site was the same) by 0.01 eV (0.4%), and more held layers by 0.01 eV (0.6%), where the percentages are of those energies' mean size. In rev-vdW-DF2 3.5% of the bulk crystal's phonon modes are imaginary, down to 125i cm⁻¹, so it may distort, though this slab didn't. By that functional's static energies this ending would take up more N wherever the film is stable, so a lone fragment here binds to a face that would probably be partly covered. Vibrations are taken on a rigid slab, so by the reduced mass the stretch of a bond to one of its N, other than H's, can be a quarter or more too low. The film is taken to be this form of the crystal, though it may grow in another, or be amorphous.", "method": "Plane-wave PAW DFT in our DFT code. rev-vdW-DF2 made the structures and vibrations, from starts that learned potentials proposed, and r²SCAN+rVV10, optB88-vdW and RPBE are single points on those structures. optB88-vdW is close kin to rev-vdW-DF2, so their agreement shows little, and RPBE has no dispersion, so it binds large fragments too weakly. A star marks what is adsorbed. Each fragment is alone in its cell on a clean face, where a film that grows is crowded and rough. Energies are electronic, with no zero-point energy unless they say so. The slab is Mo72N36, with its lowest 72 atoms held, in a cell of 1.08 nm² by 25 Å, with a dipole correction. Its k-mesh is 2×2 shifted for structures and 3×3 shifted for energies, which are extrapolated from a Gaussian smearing of 0.2 eV. Each energy had a search for lower electronic states. rev-vdW-DF2's also tested for a magnet, and the other methods have spin only where it found one. Wavenumbers are with the slab held still, so by the reduced mass the stretch of a bond to one of its atoms is too low, by up to about half where that atom is much the lighter. Reactants and products are each at their lowest found, and apart, from runs that aren't among those timed here. Atoms count as bonded within 1.22 times the sum of their covalent radii plus 0.1 Å, and hollows of different stacking aren't told apart.", "search": "The learned potential PET-MAD began 18 scans and 40 guesses with the bonds half made, and refined the lowest, which it also tried at 24 other places. Another learned potential climbed from 32 copies of the lowest tops. DFT tried 4 of the lowest paths, and a lower one may exist. Moves between sites and conformers are taken to be faster than the step. One calculator jumped between all these structures, which is the likely cause of any warning on its trajectory's energy.", "known_errors": ["Against 15 barriers of small molecules on Ru, Rh, Ir and NiAl, derived from measurements (three are those of functionals that match molecular beams, one of them RPBE), the mean absolute error was 0.41 eV (46% of the mean size) in rev-vdW-DF2, 0.50 (55%) in r²SCAN+rVV10, 0.35 (39%) in optB88-vdW and 0.16 (18%) in RPBE. On average rev-vdW-DF2 put the 7 from the gas 0.56 eV (77%) too low, the 5 splittings on the surface 0.29 eV (31%) too low and the 3 recombinations 0.28 eV (22%) too high. In rev-vdW-DF2, 29 differences between them of over 0.2 eV (0.87 on average) were 58% off, and 86% had the right sign. So rev-vdW-DF2 missed our pass mark (0.2 eV and 25%, with differences under 50% off and 85% right in sign). RPBE met it. Trends between faces are barely tested. No measured case had a halogen, a precursor or a large ligand, or was on Mo or a silicide.", "In all 26 whole reactions that were checked against tabulated enthalpies (of metal halides, carbonyls and RuO₄), all four methods put the way from the gaseous precursor to the film too far uphill, by a mean 1.6 to 1.9 eV a molecule (47% to 57% of the mean size). Their spread doesn't show this error, and how it's shared among the steps is unknown.", "A random 162 steps were searched again on PET-MAD alone, about three times as hard and from another seed. In rev-vdW-DF2 its top was over 0.1 eV lower (about 14% of a typical barrier) in 24, and that much higher in 11. Only 10 of the lower ones were converged saddles that lead to the products, and those were at most 0.5 eV lower.", "As a test of the program alone, VASP made r²SCAN+rVV10 single points on the same structures for 1099 steps of smaller fragments without spin. Its barriers differed from our DFT code's by a mean 0.004 eV (0.6% of their mean size), and by at most 0.03."], "outcome": "The top is a saddle that was converged on DFT's forces, with a negative curvature along its mode. DFT relaxations from its two sides gave the structures before and after it. Those could stop at 0.05 eV/Å, so either may be a shelf and no true minimum.", "top_above_the_reactants_eV": {"rev-vdW-DF2": 1.17, "r²SCAN+rVV10": 1.14, "optB88-vdW": 1.13, "RPBE": 1.2, "range": "0.07 eV, 6% of their mean size (0.04 eV without RPBE)"}, "reaction_energy_eV": {"rev-vdW-DF2": 0.79, "r²SCAN+rVV10": 0.9, "optB88-vdW": 0.77, "RPBE": 0.93, "range": "0.16 eV, 19% of their mean size (0.13 eV without RPBE)", "signs": "agree"}, "rates": {"about": "By transition-state theory, at kT/h over the highest in free energy of the top and the two sides, with no tunnelling, diffusion or count of equivalent paths. Where two fragments meet, a constant is per site, and is to be multiplied by both coverages. The adsorbate's atoms vibrate harmonically on a rigid slab, with imaginary modes and those under 50 cm⁻¹ raised to that, which understates the entropy of what is loosely bound.", "°C": [200, 300, 400], "forward": {"rev-vdW-DF2_zero_point_change_to_the_top_eV": -0.02, "rev-vdW-DF2_prefactor_over_the_top_at_300_°C_per_s": "9.8e+12", "log10_rate_constant_per_s": {"rev-vdW-DF2": [0.7, 2.9, 4.4], "r²SCAN+rVV10": [1.1, 3.2, 4.7], "optB88-vdW": [1.2, 3.3, 4.8], "RPBE": [0.4, 2.7, 4.2], "range": [0.8, 0.6, 0.6], "range_without_RPBE": [0.5, 0.4, 0.4]}}, "backward": {"rev-vdW-DF2_zero_point_change_to_the_top_eV": 0.0, "rev-vdW-DF2_prefactor_over_the_top_at_300_°C_per_s": "3.5e+12", "log10_rate_constant_per_s": {"rev-vdW-DF2": [8.5, 9.2, 9.7], "r²SCAN+rVV10": [10.0, 10.4, 10.8], "optB88-vdW": [8.7, 9.4, 9.8], "RPBE": [9.7, 10.2, 10.5], "range": [1.5, 1.2, 1.1], "range_without_RPBE": [1.5, 1.2, 1.1]}}}, "in_rev-vdW-DF2": {"apart": {"MoO*": "Mo to 4 Mo; O to 1 Mo", "Mo*": "Mo to 5 Mo", "O*": "O to 3 Mo"}, "along_the_path": {"before": {"eV_against_the_top_on_the_structures_mesh": -1.1, "parting_Mo1–O2_Å": 1.86, "bonded": "Mo to 4 Mo; O to 1 Mo"}, "top": {"eV_against_the_top_on_the_structures_mesh": 0.0, "parting_Mo1–O2_Å": 3.21, "bonded": "Mo to 5 Mo; O to 1 Mo"}, "after": {"eV_against_the_top_on_the_structures_mesh": -0.5, "parting_Mo1–O2_Å": 4.07, "bonded": "Mo to 5 Mo; O to 3 Mo"}}, "at_the_top": {"bonds_to_the_slab_Å": {"Mo1–Mo(s)": [2.45, 2.47, 2.58, 2.59, 3.14], "O2–Mo(s)": [1.75]}, "bader_charge_e": -0.94, "bader_charges_e": {"Mo1": -0.05, "O2": -0.89}, "work_function_eV": {"clean": 4.15, "with_it": 4.19}, "d_band_centre_of_the_bonded_atoms_when_clean_eV": -0.33, "largest_move_of_a_slab_atom_Å": 0.4, "wavenumbers_cm-1": "42 95 130 159 184 758", "structure_Å": "Mo1 0.00 0.00 1.10; O2 2.36 -2.13 1.53; Mo(s) -0.12 -0.04 -2.04; Mo(s) -1.59 -1.53 -0.25; Mo(s) 1.43 1.44 -0.28; Mo(s) -1.53 1.39 -0.25; Mo(s) 1.53 -1.77 0.02"}}, "doubts": ["Some of these results are doubtful; see the notes after them."], "notes_on_the_results": {"doubts": ["On a rigid slab the saddle has no imaginary mode, so its lowest one is left out of the rates."]}, "run_times": ["a search for a fragment's poses with the learned potential PET-MAD (110 atoms): 519 s on 16 vCPUs (Intel Xeon).", "a search for a step's saddles with the learned potential PET-MAD (110 atoms): 996 s on 16 vCPUs (AMD EPYC).", "rev-vdW-DF2 search for a saddle and its ends in our DFT code, with the learned potential PET-MAD choosing the steps, 2 runs (110 atoms): 808 to 1,556 s each on 16 vCPUs (AMD EPYC).", "rev-vdW-DF2 relaxation of a slab in our DFT code (108 atoms): 56 s on 16 vCPUs (AMD EPYC).", "rev-vdW-DF2 single point on a slab in our DFT code, with a search for lower electronic states, 3 runs (108 to 110 atoms): 35 to 927 s each on 16 vCPUs (AMD EPYC, Intel Xeon).", "r²SCAN+rVV10 single point on a slab in our DFT code, with a search for lower electronic states, 2 runs (108 to 110 atoms): 262 to 332 s each on 16 vCPUs (AMD EPYC, Intel Xeon).", "optB88-vdW single point on a slab in our DFT code, with a search for lower electronic states, 2 runs (108 to 110 atoms): 70 to 247 s each on 16 vCPUs (AMD EPYC, Intel Xeon).", "RPBE single point on a slab in our DFT code, with a search for lower electronic states, 2 runs (108 to 110 atoms): 180 to 256 s each on 16 vCPUs (Intel Xeon).", "searches for saddles and their ends with a learned potential, and not DFT (110 atoms): 18 s on one shared H100.", "rev-vdW-DF2 force constants of an adsorbate by finite differences in our DFT code (110 atoms): 186 s on 16 vCPUs (AMD EPYC)."]}